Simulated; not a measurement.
{"formula": "CsSbH2Cl8", "space_group": "P-1", "property": "point defect", "of": {"defect": "Sr on Cs's site"}, "method": {"name": "r²SCAN+rVV10 supercell at one k-point, searched from several starting structures in PBEsol, corrected for its size, and set against HSE06's band edges", "program": "VASP 6.6.1, with our DFT code for the band edges and the permittivity, and pydefect 0.10.1 for the correction"}, "notes": ["Charges from +1 to −1 were calculated, in a supercell of 48 atoms whose images lie 10.8 Å apart. There, at one mean-value k-point, away from Γ, VASP relaxed 13 defect structures with PBEsol, and then, with r²SCAN+rVV10, the best at each charge that the defect held. A relaxation stops, often at its first step in the second functional, once it is predicted to gain under 4 meV more in the first or 8 meV in the second, and that gain is counted. One that runs out of steps may have up to 50 meV left. The size correction (after Kumagai and Oba) uses a static permittivity of 4.1 to 5.5 by axis.", "The remaining notes are on the crystal's structure and ground state.", "The gap of a halide in r²SCAN+rVV10 is typically 25 to 35% too narrow, by our tests."], "caution": "Some of these results are doubtful; see the notes after them.", "structure": {"cell": {"a": 6.291, "b": 6.366, "c": 8.009, "alpha": 75.46, "beta": 82.4, "gamma": 81.78}, "sites": [["Cs", "1a", 0, 0, 0], ["Sb", "1g", 0, 0.5, 0.5], ["H", "2i", 0.3918, 0.1917, 0.2722], ["Cl", "2i", 0.1089, 0.5453, 0.7629], ["Cl", "2i", 0.2154, 0.1492, 0.5417], ["Cl", "2i", 0.3016, 0.6706, 0.3413], ["Cl", "2i", 0.4527, 0.2182, 0.1073]], "relaxed_in": "r²SCAN+rVV10", "starting_structure": "a calculated one from the Alexandria database"}, "values": {"host_band_gap_eV": 3.4, "stable_charges": null, "transition_levels": [{"charges": "+1/0", "above_valence_band_eV": null, "below_conduction_band_eV": null}, {"charges": "0/-1", "above_valence_band_eV": null, "below_conduction_band_eV": null}], "formation_energy_with_fermi_level_at_valence_band_top_eV": {"+1": -1.29, "0": null, "-1": 3.72}, "formation_energy_with_fermi_level_in_mid_gap_eV": null, "growth_for_these_energies": {"chemical_potentials_from_elements_at_0_K_eV": {"Sr": -7.66, "Cs": -5.1}, "in_equilibrium_with": ["the phases into which the crystal would decompose, in its place", "H₂ gas at 1000 K and 1 bar", "solid HCl from the Materials Project", "solid CsSbCl₆ from the Materials Project", "solid SbCl₃ from the Materials Project", "solid SrCl₂ from the Materials Project"]}, "unpaired_electrons": {"+1": 0, "0": 1, "-1": 0}}, "ground_state": {"method": "r²SCAN+rVV10", "program": "our DFT code", "energy_above_hull_meV_per_atom": 10, "magnetic_order": "none"}, "notes_on_the_results": {"notes": ["Aligned by the mean electrostatic potential, HSE06's valence-band top lies 0.62 eV below r²SCAN+rVV10's, and its conduction-band bottom 0.31 eV above r²SCAN+rVV10's, whose gap is 2.46 eV with the supercell's settings. These values leave out spin–orbit coupling, which hardly changes the ground state's gap. Unless it is said below, a deep level stays put while those edges move, so its depth changes by that edge's shift.", "The charges' crossing (+1/−1) lies 2.51 eV above the valence-band top.", "At a charge of +1, it has 9 Cl at 2.97 to 3.65 Å and 3 H at 3.42 to 3.69 Å, where Cs had 12 Cl at 3.58 to 3.78 Å and 4 H at 3.99 to 4.32 Å (of which 1 H is now 4.79 Å away and 3 Cl are now 4.20 to 4.90 Å away), and lies 1.0 Å off the site, and one H atom has moved 2.0 Å towards the defect's site. At a charge of −1, it has 8 Cl at 2.89 to 3.34 Å and 3 H at 3.43 to 3.64 Å, where Cs had 12 Cl at 3.58 to 3.78 Å and 4 H at 3.99 to 4.32 Å (of which 1 H is now 5.41 Å away and 4 Cl are now 4.51 to 4.72 Å away), and lies 1.0 Å off the site, and one H atom has moved 1.7 Å off its site. At a charge of 0 the defect has the localised electron. 28% of its orbital is on one Sb, with 68% in all on six Cl nearby. The Sb's 6 bonds to Cl, of 2.36 to 2.45 Å, lengthen by between 0.08 and 0.17 Å.", "By these energies the crystal can't form from Cl₂ and H₂ at 1000 K and 1 bar (−1.20 eV for Cl and −0.71 eV for H), so, of the growths that its competing phases allow, the one that needs the least of those gases is taken, whether or not it is the best. These energies put the crystal 10 meV per atom above its competing phases of other formulas, which is within the functional's error, so it is taken as level with them, which narrows the chemical potentials' range or fixes them.", "The following capture's numbers are only for information, and aren't settled, since the energy of one of its two charges isn't. At a charge of 0 the defect can capture a hole from the valence-band top, which frees 1.70 eV. The atoms then move, by 5.5 amu^½ Å in mass-weighted distance, and give 0.86 eV to phonons, so the emission peaks at 0.85 eV. Of that relaxation, 0.28 eV is the correction for the cell's size, mostly for the ions' polarisation beyond it. The motion and its forces are only those within the cell. By the forces that set off that motion, the phonons' mean energy is 40 meV, and so the Huang–Rhys factor is 21. That makes the band 0.44 eV wide at half its height in the cold, and 0.54 eV at 300 K. The two states' parabolas cross 0.21 eV up, which is the classical barrier to capture without light. Any error in HSE06's gap passes into these energies.", "At a charge of −1 at least one starting structure didn't settle, or rearranged the whole cell, and is left out.", "At a charge of 0 the electron is loosely trapped. In our tests such ones came out up to 1.1 eV deeper than in HSE06, so that charge's energy and levels aren't settled. That charge may be the lowest in mid-gap, so the energy there isn't settled.", "These numbers aren't settled, and are only for information. The charges that came out stable are +1, 0 and −1. With the Fermi level at the valence-band top, the formation energy came out at 0.41 eV at a charge of 0. A localised carrier's energy is from an orbital of the distorted cell without it, and moves with its band edge from r²SCAN to HSE06. Counted from the valence-band top, the runs put the level (+1/0) at 1.70 eV and the level (0/−1) at 3.31 eV. In mid-gap the formation energy came out at 0.41 eV.", "With the Fermi level less than 1.29 eV above the valence-band top its energy is below zero, so it would form until it had pushed the Fermi level back.", "Only the nearest neighbours are listed, so longer bonds may be left out. HSE06 often makes so wide a gap too narrow, by a few tenths of an eV or, in the widest, by over 2 eV, so levels may lie further from one edge or both than is given, and one just inside the true gap may be missed. The edges' error also passes into the formation energies of charged states, and of those with a shallow or localised carrier."], "on_the_method": {"known_error": "Twenty donors' levels were 0.15 eV from measured ones on average, but the seven deeper than 0.1 eV were 0.4 off and the worst 1.4; formation energies were 0.5 eV off for Schottky and Frenkel pairs, nearly all in halides, and a like calculation of neutral oxygen vacancies was 0.8 eV off."}}, "run_times": {"this_property": ["Our DFT code, r²SCAN single point (12 atoms, 45 k-points): 7 s on 4 vCPUs (AMD EPYC).", "Our DFT code, r²SCAN single point (12 atoms, 144 k-points): 7 s on 16 vCPUs (AMD EPYC).", "Our DFT code, r²SCAN single point with band energies, 2 runs (12 atoms, 45 k-points): 6 s (bands at 145 k-points) and 8 s (bands at 67 k-points) on 16 vCPUs.", "Our DFT code, r²SCAN single point with band energies, 2 runs (12 atoms): 24 s (45 k-points, bands at 30 k-points) and 31 s (75 k-points, bands at 4 k-points) on 4 vCPUs (Intel Xeon).", "Our DFT code, HSE06 single point with band energies (12 atoms, 45 k-points, bands at 6 k-points): 2.8 min on 16 vCPUs (Intel Xeon).", "Our DFT code, r²SCAN DFPT Γ-point phonons, permittivity and Born charges with their ground state (12 atoms, 60 k-points, further k-points of its own for the field's response): 40 s on 16 vCPUs (AMD EPYC).", "pydefect, finite-size charge corrections, 19 runs: 2 to 4 s each on 4 vCPUs (AMD EPYC), summing to 51 s.", "Its runs, timed or not, include those on the perfect crystal, and any on an element, but not those behind its hull of competing phases."]}}